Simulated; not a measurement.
{"formula": "RbAg2VCl8", "space_group": "P-1", "property": "effective masses", "method": {"name": "r²SCAN+rVV10 without spin–orbit coupling or phonons, as the bare bands' conductivity masses, averaged over each edge's carriers at 300 K", "program": "The DFT code and BoltzTraP2 26.3.1"}, "notes": ["A carrier's mass is the harmonic mean over directions.", "The distance to the next band is the least at one k-point, among the states within 0.1 eV of the edge.", "The moments are held in their order, which a real crystal may have lost at 300 K. Another order, even of nearly the same energy, can halve or double a heavy mass.", "The remaining notes are on the crystal's structure and ground state.", "Without a U, the gap in r²SCAN+rVV10 of a compound with moments on an open d shell can be several times too narrow.", "r²SCAN+rVV10 can choose the wrong magnetic order, or give one to a crystal that really has none."], "caution": "Some of these results are doubtful; see the notes after them.", "values": {"electron_mass_mₑ": 4.5, "electron_masses_by_direction_mₑ": {"at 22° from [011]": 1.8, "at 18° from [01−1]": 14, "at 18° from the normal to the bc plane": 32}, "electron_density_of_states_mass_mₑ": 9.3, "effective_density_of_conduction_states_at_300_K_per_cm3": 7.1e+20, "distance_to_the_next_conduction_band_of_its_spin_eV": 0.19, "hole_mass_mₑ": 2.3, "hole_masses_by_direction_mₑ": {"at 13° from [011]": 0.99, "at 5° from [01−1]": 5.1, "at 5° from a": 11}, "hole_density_of_states_mass_mₑ": 5.9, "effective_density_of_valence_states_at_300_K_per_cm3": 3.6e+20, "distance_to_the_next_valence_band_of_its_spin_eV": 0.01}, "structure": {"cell": {"a": 6.351, "b": 6.135, "c": 7.743, "alpha": 76.53, "beta": 86.04, "gamma": 87.57}, "sites": [["Rb", "1a", 0, 0, 0], ["Ag", "2i", 0.4672, 0.509, 0.7639], ["V", "1g", 0, 0.5, 0.5], ["Cl", "2i", 0.0147, 0.5558, 0.7857], ["Cl", "2i", 0.1746, 0.8178, 0.3934], ["Cl", "2i", 0.3229, 0.2905, 0.5372], ["Cl", "2i", 0.493, 0.2119, 0.0561]], "relaxed_in": "r²SCAN+rVV10", "starting_structure": "a calculated one from the Alexandria database"}, "ground_state": {"method": "r²SCAN+rVV10", "program": "dft", "energy_above_hull_meV_per_atom": 50, "magnetic_order": "antiferromagnetic"}, "notes_on_the_results": {"notes": ["The gap of these bands, 0.23 eV, is well under HSE06's, 0.66, but HSE06 can overstate the gaps of such compounds, so either may be the nearer.", "The real crystal may be a metal, without these band edges.", "The magnetic cell is twice as large as the crystal's primitive cell. That folds the bands, so the next band can be the same one, brought from another wavevector.", "The remaining notes are on the crystal's structure and ground state.", "The crystal's relaxation moved far from the starting structure."], "on_the_method": {"known_error": "We have no test on magnets or on bands as narrow as its electrons', whose masses depend strongly on the functional, and whose real carriers often hop as small polarons."}}, "run_times": {"this_property": ["r²SCAN+rVV10 single point with band energies, 8 runs (24 atoms, 192 k-points, spin-polarised): from 2.0 min to 9.0 min (both of those: bands at 160 k-points) on 16 vCPUs, summing to 36 min.", "BoltzTraP2, band interpolation and Boltzmann transport (24 atoms, 14 bands, 587 irreducible k-points): 43 s on 4 vCPUs (AMD EPYC).", "Together these used 9.6 vCPU-hours."]}}